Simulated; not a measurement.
{"formula": "AgGaSiS4", "space_group": "I-4", "property": "point defect", "of": {"defect": "Ag vacancy"}, "method": {"name": "DD-RSH-CAM supercell at one k-point, with the atoms held where r²SCAN left them after a search in PBEsol, and corrected for its size", "program": "VASP 6.6.1, with our DFT code for the band gap and the permittivities, and pydefect 0.10.1 for the correction"}, "notes": ["Charges from +1 to −1 were calculated, in a supercell of 56 atoms whose images lie 11.5 Å apart. There, at one mean-value k-point, away from Γ, VASP relaxed eight defect structures with PBEsol, and then, with r²SCAN, the best at each charge that the defect held. A relaxation stops, often at its first step in the second functional, once it is predicted to gain under 4 meV more in the first or 8 meV in the second, and that gain is counted. One that runs out of steps may have up to 50 meV left. The size correction (after Kumagai and Oba) uses a static permittivity of 8.1 to 8.2 by axis.", "VASP then ran DD-RSH-CAM on four of the defect's structures and on the perfect cell, with the atoms held. Those are the states that were stable in r²SCAN or might become so, and the hybrid hasn't tested any other charge. The valence-band top is the perfect cell's highest level, moved by r²SCAN's step from its k-point to the true top, and the gap of 4.3 eV is DD-RSH-CAM's by our DFT code. DD-RSH-CAM's share of exact exchange falls from 100% at short range to 18% at long range, which is the inverse of the crystal's electronic permittivity, and is half way between at 0.4 Å.", "Only the nearest neighbours are listed, so longer bonds may be left out.", "The remaining notes are on the crystal's structure and ground state.", "r²SCAN puts Cu's and Ag's filled d levels too high, so such a compound's gap is typically 0.6 to 1.1 eV too narrow, and can close."], "caution": "Some of these results are doubtful; see the notes after them.", "structure": {"cell": {"a": 5.735, "c": 9.425}, "sites": [["Ag", "2a", 0, 0, 0], ["Ga", "2b", 0, 0, 0.5], ["Si", "2c", 0, 0.5, 0.25], ["S", "8g", 0.2093, 0.253, 0.3617]], "relaxed_in": "r²SCAN", "starting_structure": "a calculated one from the Alexandria database"}, "values": {"host_band_gap_eV": 4.28, "stable_charges": [1, -1], "further_charges_may_be_stable": true, "transition_levels": [{"charges": "+1/-1", "above_valence_band_eV": 0.48, "below_conduction_band_eV": 3.79}]}, "ground_state": {"method": "r²SCAN", "program": "our DFT code", "energy_above_hull_meV_per_atom": 0, "magnetic_order": "none"}, "notes_on_the_results": {"notes": ["As the Fermi level rises through the gap, the defect's charge goes from +1 to −1. (+1/−1) lies 0.48 eV above the valence-band top and 3.79 eV below the conduction-band bottom. It takes more than one electron at once, but there the charge 0 lies 0.03 eV higher, so near that a negative U isn't shown.", "Counting from the valence-band top, the study from r²SCAN's energies, in HSE06's gap of 3.6 eV, has (0/−1) at 0.29 eV. That puts (0/−1) 3.27 eV below HSE06's conduction-band bottom. That study's energy at a charge of 0 isn't plain r²SCAN's, whose self-interaction tends to spread a carrier. The trapped hole's energy is taken from its orbital, as calculated in the same structure without that carrier.", "At a charge of −1, its 4 nearest S (at first 2.55 Å away) move about 0.15 Å inwards. At a charge of +1, one S atom nearby moves 1.1 Å, and then has 1 S at 2.10 Å and 1 Ga at 2.34 Å, while one other S atom moves 0.9 Å.", "At a charge of +1, DD-RSH-CAM leaves a force of 0.8 eV/Å, net of any in the perfect cell, on an atom, so that state might gain up to some tenths of an eV by relaxing.", "No starting structure put a second hole into the first one's distortion, so a state with two may lie lower than any here, which would deepen its level or add one.", "The study in r²SCAN has these doubts, which the hybrid hasn't tested. With the Fermi level at the valence-band top, Ga on Ag's site and a distant vacancy of Ga together cost 0.6 eV less, so there this vacancy may turn into such a pair."], "on_the_method": {"known_error": "This sort of defect wasn't checked systematically, but donors' levels deeper than 0.1 eV were 0.4 eV from measured ones on average, and anion vacancies' 0.2 eV."}}, "run_times": {"this_property": ["Our DFT code, r²SCAN DFPT permittivity and Born charges with their ground state (7 atoms, 4×4×4 k-mesh, further k-points of its own for the field's response): 19 s on 4 vCPUs (AMD EPYC).", "Our DFT code, RPA@r²SCAN dielectric matrix at one q-point with its ground state (7 atoms, 4 k-points, 647 empty bands, 150 eV screening cutoff): 13 s on 16 vCPUs (AMD EPYC).", "Our DFT code, DD-RSH-CAM single point (7 atoms, 4×4×4 k-mesh): 15 s on 16 vCPUs (AMD EPYC).", "Our DFT code, DD-RSH-CAM's screened stand-in single point with band energies (7 atoms, 4×4×4 k-mesh, bands at 3 k-points): 40 s on 16 vCPUs (Intel Xeon).", "Our DFT code, r²SCAN single point (7 atoms, 4×4×4 k-mesh): 6 s on 4 vCPUs (AMD EPYC).", "Our DFT code, HSE06 single point with band energies (7 atoms, 4×4×4 k-mesh, bands at 3 k-points): 27 s on 16 vCPUs (AMD EPYC).", "Our DFT code, r²SCAN single point with band energies (7 atoms, 5×5×5 k-mesh, bands at 4 k-points): 7 s on 4 vCPUs (AMD EPYC).", "Our DFT code, r²SCAN DFPT Γ-point phonons, permittivity and Born charges with their ground state (7 atoms, 4×4×4 k-mesh, further k-points of its own for the field's response): 15 s on 16 vCPUs (AMD EPYC).", "pydefect, finite-size charge corrections, 13 runs: 2 s each on 4 vCPUs (Intel Xeon), summing to 26 s.", "Its runs, timed or not, include those on the perfect crystal, and the semilocal search for the defect's structures."]}}